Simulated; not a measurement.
{"material": "amorphous Nb₇₆Hf₂₄ oxide", "family": "optical oxide films and glasses", "design": {"base": "Nb", "second": "Hf", "second_percent": 24, "third": null, "third_percent": 0, "fourth": null, "fourth_percent": 0}, "nominal_atomic_percent": {"Hf": 7.1, "Nb": 22.49, "O": 70.41}, "method": "One cell of this glass, which learned potentials quenched from the melt and DFT then relaxed. One cell's values scatter about the glass's. Springs kept the hot anions from pairing. So fast a quench leaves more disorder than a real glass has, and the composition may really crystallise or unmix. VASP then calculated the cells in r²SCAN+rVV10 at one k-point, without spin. A cell counts as relaxed if no force is over 0.15 eV/Å. A learned potential proposes how the ions follow a strain or a field, and directions in which it slides are pinned. That can leave one cell's modulus a fifth too high. The moduli are Voigt's averages, an upper bound. Neighbours are counted within 1.32 times the cation's usual distance to its three nearest anions, and their means are over the cations. The mean bond length averages each kind of bond's median. The formation energy is from the elements' crystals and molecules, whose runs had their own cutoff and k-meshes, with no correction. The electrons' responses are plain r²SCAN's. The spectrum is of independent electrons on a finer mesh, with the empty bands raised by HSE06's shift. Tauc's line is fitted where α is 30,000 to 200,000 per cm, and no gap is given where it ends well below the cells' lowest transitions. The index is at 633 nm, from ε∞ in a finite field, with that spectrum's dispersion.", "check_against_measurements": {"summary": "Against measurements on dense films and bulk glasses of oxides and oxynitrides, this method's mean error, and its root-mean-square error in a change, were: density 1% low and 5% (45 cases); Young's modulus 18% low and 21% (29 cases); index 1% high and 3% (34 cases); dielectric constant κ 3% low and 37% (76 cases); Tauc gap 13% low and 23% (31 cases, and 1 with no value). Over amorphous materials of all sorts, they were 1% high and 2% for 50 bond lengths, and 1% high and 13% for 53 coordination numbers. No formation energy or thermal conductivity was compared.", "properties": {"density": {"bar": "met", "least_change_taken_as_resolved": "12%"}, "Young's modulus": {"bar": "missed, with an error in a change of 21% (23% among films), against a bar of 11% and 64% for predicting no change", "least_change_taken_as_resolved": "26%"}, "refractive index": {"bar": "missed, with an error in a change of 4.1% among films, against a bar of 3.5% and 19% for predicting no change", "least_change_taken_as_resolved": "7%"}, "dielectric constant κ": {"bar": "missed, with an error in a change of 37% (45% among films), against a bar of 15% and 90% for predicting no change", "least_change_taken_as_resolved": "57%"}, "Tauc gap": {"bar": "missed, with an error in a change of 23%, against a bar of 9% and 39% for predicting no change", "least_change_taken_as_resolved": "26%"}, "mean bond length": {"bar": "missed, with an error in a change of 2.7% among films, against a bar of 2% and 22% for predicting no change", "least_change_taken_as_resolved": "4%"}, "mean coordination number": {"bar": "missed, with an error in a change of 13% (15% among films), against a bar of 10% and 69% for predicting no change", "least_change_taken_as_resolved": "17%"}}}, "atoms_in_the_cell": {"Hf": 7, "Nb": 22, "O": 69}, "density_g_per_cm3": 5.554, "youngs_modulus_gpa": 108.251, "mean_coordination": 6.138, "mean_bond_length_angstrom": 2.016, "formation_energy_ev_per_atom": -3.049, "bulk_modulus_gpa": 92.664, "shear_modulus_gpa": 41.466, "failures": [], "structure_from_the_learned_potential": {"cubic_cell_side_angstrom": 10.993, "positions_angstrom": {"Hf": [[8.455, 10.926, 7.775], [8.535, 9.323, 10.777], [9.593, 3.767, 1.845], [0.196, 8.377, 9.063], [1.99, 9.521, 6.359], [2.996, 9.788, 10.151], [8.087, 6.144, 3.643]], "Nb": [[0.518, 1.737, 10.436], [5.475, 7.501, 1.272], [7.754, 1.547, 10.382], [9.817, 7.993, 5.827], [3.785, 5.589, 4.089], [7.997, 3.237, 5.771], [5.731, 0.873, 6.05], [2.125, 7.267, 1.133], [6.31, 3.305, 3.178], [0.508, 1.86, 6.784], [10.667, 9.22, 3.032], [4.398, 9.191, 4.28], [5.166, 4.308, 10.108], [1.228, 1.66, 2.976], [0.28, 4.263, 4.616], [10.105, 5.678, 10.546], [4.541, 5.815, 7.485], [7.745, 6.376, 7.709], [5.476, 8.788, 7.935], [0.928, 5.863, 7.184], [8.647, 0.775, 2.482], [3.855, 1.776, 1.316]], "O": [[6.452, 6.869, 2.767], [3.136, 1.585, 3.08], [4.108, 9.196, 6.446], [4.372, 1.293, 7.006], [6.024, 6.928, 6.791], [0.566, 3.666, 2.796], [10.905, 6.038, 5.546], [0.589, 8.021, 7.009], [1.721, 0.468, 6.594], [9.639, 4.775, 3.731], [10.131, 0.724, 6.892], [0.535, 6.188, 9.019], [9.411, 5.746, 1.285], [0.633, 2.358, 8.613], [4.672, 4.228, 3.093], [7.576, 1.554, 6.618], [9.894, 3.058, 5.648], [3.788, 8.133, 0.267], [3.536, 6.485, 2.225], [2.69, 9.707, 4.378], [9.82, 7.659, 10.468], [1.082, 2.337, 4.806], [1.398, 8.569, 10.75], [9.135, 10.521, 3.688], [8.3, 2.479, 0.948], [4.426, 4.919, 5.783], [8.008, 2.155, 3.626], [4.763, 9.892, 9.183], [4.283, 7.398, 8.546], [1.079, 8.036, 2.492], [1.16, 5.923, 0.502], [8.65, 1.853, 8.87], [5.983, 2.533, 4.999], [8.224, 6.746, 5.641], [7.717, 10.985, 1.025], [7.507, 4.437, 2.281], [0.239, 9.176, 4.979], [9.514, 7.117, 7.675], [3.814, 4.56, 8.809], [3.871, 0.192, 0.473], [6.151, 5.26, 8.604], [0.99, 4.046, 6.669], [9.461, 7.781, 3.754], [2.009, 9.363, 8.414], [4.341, 7.3, 4.627], [8.908, 9.417, 6.409], [10.276, 1.712, 2.276], [8.683, 5.479, 9.425], [9.741, 9.756, 9.026], [2.631, 6.355, 6.927], [6.887, 8.285, 0.415], [7.143, 4.605, 4.67], [5.491, 10.724, 4.527], [5.43, 5.737, 0.274], [10.55, 3.746, 10.989], [0.823, 10.856, 2.973], [1.721, 2.011, 1.067], [4.849, 8.947, 2.482], [2.021, 5.18, 4.296], [10.005, 0.841, 10.753], [9.821, 9.479, 1.384], [3.921, 3.31, 0.22], [7.181, 8.047, 8.656], [6.271, 2.728, 10.055], [7.475, 10.733, 9.616], [6.54, 10.323, 7.091], [5.663, 1.955, 1.982], [1.642, 0.338, 10.094], [8.034, 4.436, 7.108]]}}, "structure_relaxed_by_dft": {"cubic_cell_side_angstrom": 10.955, "positions_angstrom": {"Hf": [[8.403, 10.904, 7.724], [8.489, 9.352, 10.719], [9.496, 3.732, 1.943], [0.142, 8.353, 9.045], [2.023, 9.528, 6.39], [2.92, 9.716, 10.194], [8.059, 6.161, 3.619]], "Nb": [[0.285, 1.594, 10.659], [5.451, 7.493, 1.264], [7.584, 1.495, 10.326], [9.81, 7.966, 5.855], [3.868, 5.434, 4.002], [8.047, 3.22, 5.613], [5.814, 0.812, 5.879], [2.069, 7.189, 1.168], [6.543, 3.164, 2.924], [0.554, 1.868, 6.916], [10.636, 9.278, 3.141], [4.353, 9.074, 4.245], [5.137, 4.37, 10.041], [1.259, 1.712, 2.982], [0.303, 4.229, 4.679], [10.059, 5.658, 10.583], [4.569, 5.779, 7.381], [7.745, 6.333, 7.689], [5.443, 8.75, 7.936], [0.998, 5.831, 7.239], [8.827, 0.617, 2.076], [3.806, 1.883, 1.209]], "O": [[6.403, 6.94, 2.815], [3.142, 1.7, 3.013], [4.074, 9.125, 6.458], [4.437, 1.35, 6.756], [6.029, 6.915, 6.725], [0.48, 3.614, 2.838], [0.007, 6.001, 5.588], [0.642, 7.998, 7.007], [1.793, 0.524, 6.672], [9.632, 4.822, 3.822], [10.131, 0.741, 6.927], [0.533, 6.186, 9.053], [9.447, 5.772, 1.385], [0.58, 2.164, 8.841], [4.883, 4.178, 3.028], [7.61, 1.548, 6.512], [9.968, 3.087, 5.762], [3.725, 8.074, 0.265], [3.507, 6.387, 2.203], [2.689, 9.731, 4.417], [9.742, 7.688, 10.495], [1.092, 2.28, 4.833], [1.363, 8.414, 10.713], [9.196, 10.682, 3.661], [8.046, 2.396, 1.1], [4.504, 4.812, 5.731], [8.429, 2.392, 3.454], [4.671, 9.837, 9.168], [4.295, 7.338, 8.528], [1.012, 8.058, 2.478], [1.099, 5.821, 0.571], [8.53, 1.868, 8.859], [6.204, 2.347, 4.686], [8.25, 6.701, 5.66], [7.437, 10.862, 1.048], [7.531, 4.594, 2.169], [0.261, 9.203, 5.008], [9.524, 7.149, 7.691], [3.801, 4.553, 8.723], [3.741, 0.326, 0.291], [6.163, 5.253, 8.544], [1.069, 3.994, 6.82], [9.423, 7.825, 3.784], [1.93, 9.432, 8.456], [4.25, 7.188, 4.603], [8.883, 9.406, 6.359], [10.461, 1.701, 1.812], [8.645, 5.509, 9.396], [9.662, 9.752, 8.972], [2.679, 6.339, 6.878], [6.846, 8.292, 0.41], [7.129, 4.554, 4.544], [5.584, 10.488, 4.477], [5.455, 5.795, 0.246], [10.309, 3.716, 0.005], [0.873, 10.862, 2.963], [1.738, 2.122, 0.987], [4.689, 8.921, 2.425], [2.107, 4.951, 4.299], [9.502, 0.673, 10.861], [9.702, 9.665, 1.449], [3.878, 3.488, 0.245], [7.168, 8.014, 8.626], [6.172, 2.766, 10.025], [7.329, 10.69, 9.528], [6.514, 10.289, 7.055], [5.599, 1.88, 1.865], [1.219, 0.078, 10.462], [7.988, 4.417, 6.981]]}}, "run_times": ["melt and quench on the learned potential PET-MAD-S 1.6 (with VASP's single points, to correct its pressure), 6 runs (98 atoms): 4,657 to 8,881 s each on 4 vCPUs (AMD EPYC).", "r²SCAN+rVV10 relaxation in VASP, 6 runs (98 atoms): 535 to 3,553 s each on 16 vCPUs (AMD EPYC).", "r²SCAN response to a field in VASP, 4 runs (98 atoms): 2,822 to 4,030 s each on 16 vCPUs (AMD EPYC).", "r²SCAN response to a field in VASP (again, by damped steps, as the Born charges had missed their sum rule), 2 runs (98 atoms): 5,031 to 7,623 s each on 16 vCPUs (AMD EPYC).", "r²SCAN+rVV10 force constants in VASP, 4 runs (98 atoms): 770 to 1,089 s each on 16 vCPUs (AMD EPYC).", "r²SCAN+rVV10 elastic constants in VASP, 6 runs (98 atoms): 1,059 to 2,060 s each on 16 vCPUs (AMD EPYC).", "HSE06 levels in VASP, 4 runs (98 atoms): 276 to 355 s each on 16 vCPUs (AMD EPYC).", "r²SCAN optical spectrum in VASP, 4 runs (98 atoms): 828 to 1,085 s each on 16 vCPUs (AMD EPYC)."]}